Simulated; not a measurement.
{"material": "amorphous SiO₂/largely crystalline HfO₂ with an oxide layer of 75% Al and 25% Gd", "family": "dipole layers between amorphous silica and largely crystalline hafnia", "design": {"dopant": "Al", "codopant": "Gd", "share": 25}, "added_cations_1e14_per_cm2": {"Al": 5.44, "Gd": 1.81}, "method": "Learned potentials made this structure. NEP89 quenched the two films, and PET-MAD relaxed them, and then, with every mass set to 25 u, melted the middle of the stack at 5000 K, held it at 3200 K for 4.5 ps, cooled it to 1400 K in 9 ps and then to 100 K, and relaxed it. r²SCAN in VASP at 420 eV (PAW, Γ point, dipole correction) then relaxed it for up to 12 steps, towards 0.12 eV/Å. Atoms tagged 0 stayed where the potentials put them, and those tagged 2 moved as one body. A threshold shift is the vacuum step of a blank, which is the same stack with a layer of HfO₂, less this stack's. The learned potential is poor for open 4f shells, so it melted Y in place of Gd, and only the DFT relaxation tells the two apart. There Gd is trivalent, with its 4f electrons held in the core, so their levels are left out of the gap. Our DFT code has no PAW file of Eu, Gd or Yb with 4f in the core, so VASP calculated these cells. The undoped ones are our DFT code's.", "check_against_measurements": "This method missed its check: for six elements, differences between mean shifts were 0.32 V off, where 0.25 was allowed and predicting no change gives 0.44. That supports a large change's direction, and not its size. The other quantities are unchecked. Measured with Al alone, in other stacks: +40 mV for each 10¹⁴/cm² (Suarez-Segovia et al., IEEE Electron Device Letters), and +0.12 V for 0.56 nm of its oxide (Zheng et al., IEEE Transactions on Electron Devices, 2022). Measured with Gd alone, in other stacks: about −0.35 V from a cap of unknown dose, though +0.11 V without the gate's silicon overlayer (Caraveo-Frescas et al., Applied Physics Letters, 2012).", "limits": "There is no silicon channel, gate metal or fixed charge, and the layer was put at the interface by hand. The potentials have no explicit long-range electrostatics. PET-MAD's energies favour large dipoles more than r²SCAN's do, so it probably exaggerates differences between layers. The slab's free faces can set its gap. The melt's height is fixed by an assumed volume for each oxide, which the added thickness mostly repeats.", "note": "This is one small glass. Its step scatters from glass to glass by 0.6 to 1.2 V, depending on the layer, so only the mean of many is a prediction. A state's shares are of its weight inside VASP's PAW spheres, and another division would give other shares.", "zero_of_the_shifts": "The blank only adds HfO₂ to HfO₂, which should shift nothing, yet its vacuum step lies 0.26 ± 0.05 V from that of the stack with no layer, for an unknown cause. So the zero of these shifts is unsure by about that much, and those from the blank were mostly more negative than the measured ones. This layer's mean shift is negative from the blank and positive from the stack with no layer, so the calculation doesn't show which way it moves a threshold.", "threshold_shift_of_all_cells_V": {"mean": -0.094, "standard_error": 0.076, "cells": 127, "mean_from_the_stack_with_no_layer": 0.171}, "r2SCAN": {"vacuum_step_hafnia_less_silica_eV": -0.362, "slab_gap_eV": 3.738, "highest_filled_state_shares": {"O": 0.92, "Si": 0.0, "Hf": 0.08, "Gd": 0.0, "Al": 0.0}, "lowest_empty_state_shares": {"O": 0.59, "Si": 0.31, "Hf": 0.0, "Gd": 0.1, "Al": 0.0}, "threshold_shift_V": -0.867, "largest_force_left_eV_per_angstrom": 0.204, "dopants": {"Al": {"effective_coordination_number": 4.07, "oxygen_bond_angstrom": 1.788, "share_of_its_oxygens_on_Si": 0.38, "share_of_its_oxygens_on_Hf": 0.62}, "Gd": {"effective_coordination_number": 4.31, "oxygen_bond_angstrom": 2.241, "share_of_its_oxygens_on_Si": 0.56, "share_of_its_oxygens_on_Hf": 0.44}}, "Si_O_Si_bridges": 41, "oxygens_on_one_Si": 13, "O_O_bonds": 0}, "structure_from_the_learned_potentials": {"cell_angstrom": [10.5, 10.5, 29.0], "elements": "O Si O O Si Si O O O O O Si O Si O Si O O Si O O O O Si Si O Si O Si O Si O O O Si Si O O Si O O O Si O Si O Si Si Si O O O Si Si O O O Si O O O O O O O Si O O O O O O O O O Hf Hf O O O O O O O O Hf O O O O O O O Hf O O O O O O Hf Hf O O O O Hf O Hf Hf O O O Hf Hf O O O O Hf O O O Hf O Hf O O O Hf Hf Hf O Hf O Hf O Hf Hf Hf Hf O O Hf Gd O O O Al Al Al O O O O Al Al O O Gd O O O Al", "tags": "10000011001001100010110110111100101010111001000100110000111000100000101021221112222212211222121221111221111112211112122111212222222222111122111111111111111111111111", "positions_angstrom": [[8.353, 9.406, 9.922], [5.124, 1.172, 6.502], [5.323, 3.706, 8.84], [8.865, 1.651, 6.205], [7.66, 2.62, 6.724], [10.136, 1.412, 7.176], [6.369, 1.218, 15.191], [2.062, 2.89, 12.163], [8.237, 4.099, 6.472], [4.528, 6.225, 8.846], [1.042, 7.869, 12.575], [8.641, 9.618, 8.332], [7.549, 8.554, 5.481], [4.954, 1.43, 14.478], [4.09, 0.029, 14.713], [0.167, 6.698, 8.866], [8.772, 8.165, 7.63], [3.753, 8.69, 9.308], [3.027, 10.072, 9.72], [9.89, 0.076, 8.054], [10.42, 3.345, 14.328], [3.998, 0.563, 10.56], [0.75, 8.021, 8.07], [0.536, 6.497, 11.895], [2.124, 9.06, 12.301], [2.434, 0.303, 8.366], [7.212, 8.848, 10.978], [7.935, 8.293, 12.352], [2.021, 4.116, 11.153], [3.254, 4.151, 10.129], [5.025, 7.752, 8.891], [9.002, 6.321, 5.662], [6.215, 1.892, 10.566], [10.246, 2.674, 8.204], [7.878, 8.602, 14.025], [6.013, 2.256, 9.037], [0.501, 8.822, 15.851], [3.163, 4.462, 7.443], [10.38, 2.625, 9.814], [1.884, 5.602, 11.755], [6.251, 10.02, 11.562], [3.552, 1.296, 6.122], [1.809, 5.321, 7.141], [1.669, 10.206, 13.376], [9.44, 5.14, 6.69], [1.423, 5.681, 8.694], [2.34, 0.419, 6.756], [9.8, 4.894, 14.24], [8.935, 7.883, 6.022], [7.305, 10.165, 7.608], [1.867, 9.657, 10.786], [5.064, 1.494, 12.856], [4.047, 4.688, 8.835], [1.264, 8.144, 6.521], [5.156, 1.198, 8.14], [0.493, 4.634, 6.42], [6.218, 7.908, 10.04], [5.339, 0.834, 11.43], [10.052, 1.57, 10.895], [9.471, 5.82, 8.168], [0.996, 1.225, 6.351], [10.416, 8.448, 5.618], [10.001, 5.605, 12.767], [2.024, 6.709, 6.274], [6.22, 2.295, 6.012], [6.49, 9.203, 6.56], [7.465, 2.416, 8.328], [5.609, 8.139, 7.415], [10.387, 6.899, 10.436], [2.268, 9.375, 6.234], [0.594, 3.931, 10.296], [5.518, 10.246, 5.825], [4.285, 5.073, 23.469], [2.306, 4.266, 16.457], [6.77, 10.322, 21.702], [8.245, 3.322, 23.088], [9.008, 6.582, 19.344], [5.031, 7.396, 17.645], [10.349, 6.97, 17.711], [1.52, 3.319, 21.703], [4.287, 8.571, 23.466], [6.767, 3.323, 21.706], [9.492, 3.331, 21.501], [4.288, 1.572, 23.466], [4.455, 3.352, 18.016], [5.655, 5.073, 21.996], [4.245, 10.324, 21.509], [8.171, 1.733, 18.909], [1.034, 1.213, 15.43], [1.52, 6.819, 21.705], [1.845, 1.567, 23.516], [9.54, 1.574, 23.455], [8.085, 9.826, 17.216], [0.406, 5.069, 21.988], [0.003, 10.186, 17.794], [7.099, 8.573, 23.517], [1.844, 5.067, 23.518], [0.001, 1.439, 19.955], [2.753, 9.946, 17.409], [5.699, 10.437, 17.901], [2.206, 10.068, 15.498], [0.409, 8.568, 21.986], [4.241, 6.824, 21.51], [5.475, 5.123, 19.866], [3.48, 8.128, 15.2], [0.059, 5.226, 19.76], [7.179, 1.256, 16.969], [2.92, 8.556, 19.545], [6.688, 8.568, 18.175], [0.41, 1.568, 21.985], [7.1, 1.571, 23.516], [5.474, 8.563, 19.865], [8.161, 8.556, 19.568], [9.307, 10.362, 19.378], [3.237, 3.145, 19.59], [1.845, 8.57, 23.516], [8.475, 7.442, 15.072], [6.769, 6.822, 21.706], [1.522, 10.32, 21.7], [1.289, 5.113, 17.849], [5.499, 1.799, 19.91], [7.642, 6.746, 17.787], [9.538, 5.074, 23.462], [9.806, 3.215, 19.268], [9.54, 8.571, 23.457], [8.246, 6.82, 23.09], [4.24, 3.327, 21.511], [9.492, 6.823, 21.501], [7.098, 5.072, 23.519], [2.99, 3.318, 23.095], [8.246, 10.32, 23.086], [5.657, 1.571, 21.995], [9.496, 10.323, 21.501], [2.992, 10.318, 23.092], [0.196, 8.65, 19.864], [6.421, 3.459, 19.15], [10.102, 3.755, 17.265], [4.035, 6.828, 19.4], [2.992, 6.818, 23.095], [5.658, 8.572, 21.994], [4.108, 10.299, 19.262], [2.475, 6.913, 17.495], [8.159, 4.607, 19.385], [1.33, 8.617, 18.211], [0.637, 1.631, 13.018], [2.804, 5.258, 19.388], [9.075, 1.438, 16.184], [8.257, 4.717, 14.614], [10.055, 7.286, 15.888], [10.425, 2.573, 15.971], [4.583, 8.884, 14.046], [6.267, 8.616, 14.327], [8.818, 9.86, 14.457], [3.682, 8.721, 12.544], [6.873, 3.326, 17.179], [3.879, 6.907, 16.369], [3.971, 3.842, 16.342], [2.873, 1.226, 19.613], [1.387, 3.292, 18.866], [7.032, 5.353, 16.163], [0.162, 5.786, 15.304], [4.179, 2.655, 15.11], [4.771, 5.411, 15.931], [9.557, 10.186, 16.116]]}, "structure_after_r2SCAN": {"cell_angstrom": [10.5, 10.5, 29.0], "elements": "O Si O O Si Si O O O O O Si O Si O Si O O Si O O O O Si Si O Si O Si O Si O O O Si Si O O Si O O O Si O Si O Si Si Si O O O Si Si O O O Si O O O O O O O Si O O O O O O O O O Hf Hf O O O O O O O O Hf O O O O O O O Hf O O O O O O Hf Hf O O O O Hf O Hf Hf O O O Hf Hf O O O O Hf O O O Hf O Hf O O O Hf Hf Hf O Hf O Hf O Hf Hf Hf Hf O O Hf Gd O O O Al Al Al O O O O Al Al O O Gd O O O Al", "tags": "10000011001001100010110110111100101010111001000100110000111000100000101021221112222212211222121221111221111112211112122111212222222222111122111111111111111111111111", "positions_angstrom": [[8.31, 9.439, 9.918], [5.124, 1.172, 6.502], [5.323, 3.706, 8.84], [8.865, 1.651, 6.205], [7.66, 2.62, 6.724], [10.136, 1.412, 7.176], [6.0, 1.406, 14.993], [1.874, 2.902, 12.104], [8.237, 4.099, 6.472], [4.528, 6.225, 8.846], [0.893, 7.909, 12.542], [8.641, 9.618, 8.332], [7.549, 8.554, 5.481], [4.564, 1.56, 14.327], [3.737, 0.151, 14.601], [0.167, 6.698, 8.866], [8.772, 8.165, 7.63], [3.753, 8.69, 9.308], [2.966, 10.042, 9.698], [9.89, 0.076, 8.054], [10.031, 3.468, 14.193], [3.89, 0.599, 10.484], [0.75, 8.021, 8.07], [0.408, 6.53, 11.874], [1.906, 9.133, 12.196], [2.434, 0.303, 8.366], [7.122, 8.906, 10.934], [7.742, 8.333, 12.323], [1.94, 4.157, 11.13], [3.203, 4.199, 10.13], [5.025, 7.752, 8.891], [9.002, 6.321, 5.662], [6.167, 1.912, 10.568], [10.246, 2.674, 8.204], [7.556, 8.73, 13.939], [6.013, 2.256, 9.037], [0.142, 8.928, 15.687], [3.163, 4.462, 7.443], [10.254, 2.708, 9.802], [1.756, 5.624, 11.771], [6.124, 10.061, 11.481], [3.552, 1.296, 6.122], [1.809, 5.321, 7.141], [1.388, 10.296, 13.217], [9.44, 5.14, 6.69], [1.423, 5.681, 8.694], [2.34, 0.419, 6.756], [9.422, 5.01, 14.104], [8.935, 7.883, 6.022], [7.305, 10.165, 7.608], [1.71, 9.653, 10.653], [4.771, 1.566, 12.722], [4.047, 4.688, 8.835], [1.264, 8.144, 6.521], [5.156, 1.198, 8.14], [0.493, 4.634, 6.42], [6.205, 7.906, 10.012], [5.208, 0.872, 11.367], [9.758, 1.694, 10.853], [9.471, 5.82, 8.168], [0.996, 1.225, 6.351], [10.416, 8.448, 5.618], [9.773, 5.688, 12.647], [2.024, 6.709, 6.274], [6.22, 2.295, 6.012], [6.49, 9.203, 6.56], [7.465, 2.416, 8.328], [5.609, 8.139, 7.415], [10.327, 6.944, 10.4], [2.268, 9.375, 6.234], [0.503, 3.996, 10.262], [5.518, 10.246, 5.825], [3.651, 5.218, 23.15], [1.626, 4.168, 16.202], [6.135, 10.467, 21.382], [7.61, 3.468, 22.769], [8.409, 6.719, 19.071], [4.502, 7.516, 17.373], [9.833, 7.123, 17.514], [0.886, 3.464, 21.383], [3.653, 8.716, 23.146], [6.132, 3.469, 21.386], [8.858, 3.476, 21.182], [3.654, 1.717, 23.147], [3.847, 3.504, 17.771], [5.02, 5.218, 21.677], [3.611, 10.47, 21.19], [7.548, 1.945, 18.68], [0.599, 1.288, 15.283], [0.886, 6.964, 21.386], [1.211, 1.712, 23.197], [8.905, 1.72, 23.135], [7.677, 10.013, 17.08], [-0.228, 5.215, 21.668], [-0.405, 10.349, 17.575], [6.465, 8.719, 23.198], [1.21, 5.212, 23.198], [-0.634, 1.589, 19.649], [2.334, 10.053, 17.205], [5.224, 10.587, 17.617], [1.82, 10.157, 15.321], [-0.225, 8.714, 21.666], [3.607, 6.97, 21.191], [4.869, 5.279, 19.565], [3.043, 8.281, 14.975], [-0.548, 5.359, 19.472], [6.757, 1.417, 16.782], [2.366, 8.659, 19.283], [6.147, 8.723, 17.912], [-0.224, 1.714, 21.665], [6.466, 1.717, 23.196], [4.894, 8.719, 19.555], [7.573, 8.678, 19.322], [8.782, 10.455, 19.088], [2.581, 3.269, 19.305], [1.211, 8.716, 23.197], [8.112, 7.567, 14.952], [6.134, 6.967, 21.387], [0.888, 10.465, 21.38], [0.703, 5.236, 17.566], [4.888, 1.906, 19.602], [7.103, 6.918, 17.501], [8.904, 5.22, 23.142], [9.174, 3.379, 19.0], [8.906, 8.716, 23.138], [7.611, 6.966, 22.77], [3.606, 3.473, 21.192], [8.858, 6.968, 21.181], [6.464, 5.217, 23.2], [2.356, 3.463, 22.776], [7.612, 10.466, 22.767], [5.023, 1.717, 21.675], [8.861, 10.468, 21.181], [2.358, 10.464, 22.773], [-0.398, 8.811, 19.574], [5.801, 3.589, 18.881], [9.486, 3.981, 17.02], [3.472, 6.935, 19.107], [2.358, 6.964, 22.776], [5.024, 8.718, 21.675], [3.571, 10.465, 18.963], [1.928, 7.008, 17.181], [7.533, 4.774, 19.087], [0.828, 8.743, 17.984], [0.315, 1.731, 12.941], [2.195, 5.396, 19.078], [8.68, 1.631, 16.054], [7.855, 4.889, 14.376], [9.666, 7.424, 15.727], [10.079, 2.742, 15.855], [4.267, 9.038, 13.949], [5.941, 8.749, 14.232], [8.465, 10.017, 14.339], [3.482, 8.863, 12.401], [6.28, 3.461, 16.928], [3.356, 7.019, 16.117], [3.348, 3.938, 16.099], [2.289, 1.352, 19.309], [0.75, 3.415, 18.582], [6.506, 5.46, 15.917], [-0.226, 5.908, 15.184], [3.703, 2.761, 14.889], [4.145, 5.494, 15.673], [9.188, 10.398, 15.958]]}, "run_times": ["melt and quench of 2 cells with the learned potential PET-MAD, 64 runs (164 atoms): 2,095 to 5,584 s each on 4 vCPUs (AMD EPYC, Intel Xeon).", "r²SCAN relaxation in VASP, 128 runs (164 atoms): 663 to 18,390 s each on 16 vCPUs (AMD EPYC, Intel Xeon).", "HSE06 single point in VASP, 4 runs (164 atoms): 1,049 to 1,639 s each on 16 vCPUs (AMD EPYC, Intel Xeon)."]}